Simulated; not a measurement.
{"formula": "GdN", "space_group": "Fm-3m", "property": "relaxed structure and ground state", "method": {"name": "rev-vdW-DF2", "program": "VASP 6.6.1", "in_general": "The crystal is relaxed with density functional theory in VASP, a plane-wave PAW code, using rev-vdW-DF2, a nonlocal van der Waals functional, with spin. DFT starts from a learned potential's guess (PET-MAD or PET-OMat) where that lies near the starting structure, and from the starting structure too where the guess goes far. A few collinear magnetic orders are tried wherever a moment survives, and the relaxation keeps the starting symmetry unless such an order lowers it. All this is at 0 K, for perfectly ordered crystals, without zero-point energy, spin–orbit coupling or a Hubbard U. VASP gives the energies, forces and stresses, and our own optimiser moves the atoms and the cell, with the stress corrected for the finite cutoff."}, "caution": "Some of these results are doubtful; see the notes after them.", "structure": {"cell": {"a": 4.961}, "sites": [["Gd", "4a", 0, 0, 0], ["N", "4b", 0.5, 0.5, 0.5]], "relaxed_in": "rev-vdW-DF2", "starting_structure": "a measured one from the Crystallography Open Database", "before_relaxation": {"space_group": "Fm-3m", "cell": {"a": 4.999}, "sites": [["Gd", "4a", 0, 0, 0], ["N", "4b", 0.5, 0.5, 0.5]]}}, "values": {"volume_Å3_per_atom": 15.26, "density_g_per_cm3": 9.32, "formation_energy_eV_per_atom": -1.757, "band_gap_eV": 0.0, "magnetic_order": "ferromagnetic", "net_spin_moment_μB_per_formula_unit": 7.0, "largest_atomic_spin_moment_μB": 6.86}, "measured": ["Measured at an unlisted temperature: a = 4.999 Å (Wyckoff, Crystal Structures, volume 1, 1963; COD 9008638). The relaxed volume is 2.3% smaller."], "notes_on_the_results": {"notes": ["Relaxed GdN: space group Fm-3m, 2 atoms in the primitive cell, 15.26 Å³ per atom, 9.32 g/cm³", "Neighbours: Gd has 6 N at 2.48 Å and 12 Gd at 3.51 Å [GdN₆ octahedron]. N has 6 Gd at 2.48 Å.", "Formation energy: −1.757 eV per atom, from hcp Gd (space group P6_3/mmc, antiferromagnetic in rev-vdW-DF2, unlike the real metal) and N₂ molecules.", "Magnetism: undecided, since the lowest states are too close to rank with confidence. One has opposed spins and no net moment, and the results here are for another, which is ferromagnetic, with a net moment of 7.00 μB per formula unit (μ₀M = 2.672 T). The pairs that N bridges at over 140° are Gd–N–Gd at 4.96 Å (180°). The moments within atomic spheres, whose radii are about 0.4 of each atom's shortest bond and so grow with it, are Gd 6.86, N −0.09 μB.", "This is the lowest state found from five collinear starts. On the structure relaxed from parallel spins, rougher runs with fewer k-points give the states these energies in meV per Gd, by the share of Gd–Gd pairs that are opposed: parallel, 0; 1/3 at 3.51 Å and 1/3 at 4.96 Å, +3.6; 2/3 at 3.51 Å and none at 4.96 Å, +4.1; 2/3 at 3.51 Å and 1/3 at 4.96 Å, +6.3; half at 3.51 Å and all at 4.96 Å, +7.1. With each relaxed and with the full k-points, the best other state of short period lies 3.5 meV per Gd higher. An order that turns over less often, as with two layers up and two down, or unevenly, as with one spin in four, lies closer to parallel spins, at +3.2 meV per Gd with the full k-points, but isn't counted as the best other state.", "Band gap (rev-vdW-DF2): none, as the valence and conduction bands overlap, by at least 0.51 eV. The density of states at the Fermi level, averaged over about 0.1 eV, is 0.04 per eV per atom. Its spin polarisation is 97%, in favour of the majority spin. It is a half-metal: the minority spin has a gap of 0.98 eV, with the Fermi level 0.88 eV above the gap's lower edge."]}, "run_times": {"this_calculation": ["VASP, rev-vdW-DF2 single point, 8 runs (spin-polarised): from 20 s (2 atoms, 6×6×6 k-mesh, light settings) to 7.9 min (8 atoms, 1,024 k-points) on 16 vCPUs, summing to 17 min.", "The learned potential PET-OMat, finite-difference Hessian to precondition DFT's relaxation, 4 runs: from 8 s (2 atoms) to 11 s (8 atoms) on 4 vCPUs (Intel Xeon), summing to 36 s.", "VASP, rev-vdW-DF2 relaxation, 5 runs (spin-polarised, 3 steps): from 87 s (2 atoms, 12×12×12 k-mesh) to 12 min (8 atoms, 1,024 k-points) on 16 vCPUs, summing to 23 min.", "VASP, rev-vdW-DF2 single point with band energies (2 atoms, 16×16×16 k-mesh, bands at 535 k-points, spin-polarised): 2.1 min on 16 vCPUs (Intel Xeon).", "Together these used 11 vCPU-hours."]}}